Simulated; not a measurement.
{"formula": "Ca5Mg", "space_group": "P4/mmm", "property": "optical response and colour of a metal", "method": {"name": "r²SCAN", "program": "our DFT code", "known_error": "In our tests on 21 metals, its reflectance near 633 nm missed the measured one by 4 percentage points in the median, but by 19 to 28 in copper, TiN and AuAl₂, and in an earlier test by 38 in VN."}, "notes": ["The spectrum is that of independent particles, without local fields or spin–orbit coupling. The free electrons' damping isn't calculated, but taken as 0.1 eV. The transitions between bands are smeared by 0.1 eV, and their lifetimes, which would smooth peaks and dips, are left out.", "A reflectance is a flat surface's at normal incidence, and the colour is that of its mirror reflection in daylight. They and ε are means over polarisations. The film is free-standing and has that mean ε, and the sunlight is AM1.5G. The sphere is far smaller than the wavelength, and a value for a range is a mean over photon energy.", "The lowest plasmon is taken as the first energy at which ε₁ rises through zero with an ε₂ under 2, or under 5 if that zero is sharp. The strongest peak of energy loss can lie far higher."], "values": {"unscreened_plasma_energy_of_free_electrons_eV": 4.03, "least_unscreened_plasma_energy_over_polarisations_eV": 3.95, "polarisation_of_plasmon_and_onset": "none, as they are those of the mean ε", "lowest_plasmon_eV": 4.19, "interband_onset_eV": null, "width_of_clear_window_above_plasmon_eV": 0.0, "reflectance_percent": {"450 nm": 58, "550 nm": 73, "633 nm": 77, "650 nm": 77}, "permittivity_at_633_nm": {"ε1": -8.7, "ε2": 4.1}, "interband_ε2": {"0.5 eV": 59, "0.75 eV": 31, "1 eV": 17, "1.25 eV": 9.6, "1.5 eV": 5.5, "2 eV": 3.7, "3 eV": 2.6, "5 eV": 2.7}, "plasmonic_quality_−ε1/ε2_at_633_nm": 2.1, "colour_CIELAB": {"L*": 88, "a*": -1, "b*": 12, "C*": 12}, "sunlight_absorbed_by_an_opaque_piece_percent": 24, "daylight_through_a_10_nm_film_percent": 64, "width_of_hyperbolic_range_eV": 0.0, "absorption_of_a_small_sphere_in_water_um2_per_um3": {"400 to 700 nm": 71, "700 to 1350 nm": 5.0}, "mean_interband_ε2_from_800_to_2500_nm": 21}, "structure": {"cell": {"a": 4.017, "c": 14.62}, "sites": [["Ca", "1a", 0, 0, 0], ["Ca", "2g", 0, 0, 0.3676], ["Ca", "2h", 0.5, 0.5, 0.1837], ["Mg", "1d", 0.5, 0.5, 0.5]], "relaxed_in": "r²SCAN", "starting_structure": "a calculated one from the Alexandria database"}, "ground_state": {"method": "r²SCAN", "program": "our DFT code", "energy_above_hull_meV_per_atom": 11, "magnetic_order": "none"}, "repeats": [{"of": "a metal's optical spectrum", "report": ["Where the record gives no value, any figure that this repeat has for it isn't a value either.", "Optical spectrum by independent particles, in VASP with r²SCAN, on the structure that r²SCAN relaxed in our DFT code, without local fields or spin–orbit coupling. It takes from our DFT code what the highest bands add to ε₁. The free electrons' damping isn't calculated, but taken as 0.1 eV. VASP smears the transitions by 0.23 eV, against 0.1 in our DFT code, so more of the lowest ones' absorption can show at 0.5 eV.", "The free electrons' plasma energy is 3.83 eV (3.9 across c and 3.6 along c). With the other transitions, the lowest plasmon lies at 4.24 eV, where the mean ε₁ rises through zero and ε₂, with the free electrons' part, is 1.6. By axis, the lowest plasmons are: 4.15 eV across c and 4.41 eV along c.", "The transitions between bands give a mean ε₂ of 79 at 0.5 eV, 17 at 1 eV, 3.9 at 2 eV, 2.5 at 3 eV and 2.7 at 5 eV. Up to 8 eV, it has a peak of 3.5 at 5.5 eV. It is already over 1 at 0.3 eV, the lowest energy that is looked at, so no onset is given. It is over 1 at the plasmon, so no clear window, in which it would stay under 1, opens there.", "At 633 nm (1.96 eV) the mean ε is −8.5 + 4.3i, so that −ε₁/ε₂ is 2.0, and a flat surface reflects 76%, as a mean over polarisations. By axis it reflects 77% across c and 74% along c, a contrast of 3 points.", "It reflects 58% at 450 nm, 73% at 550 nm and 77% at 650 nm. In daylight that is a lightness L* of 88, with a* = −2 (red is positive and green negative) and b* = 12 (yellow is positive and blue negative), for a chroma of 12.", "An opaque piece absorbs 24% of sunlight (AM1.5G), and a free film 10 nm thick, with its ε averaged over directions, would pass 64% of daylight.", "A sphere of it in water, far smaller than the wavelength, has a cross-section for absorption, in μm² for each μm³, of 71 from 400 to 700 nm and 4.7 from 700 to 1350 nm, as means over photon energy. Between 0.5 and 5 eV its most prominent peak is at 2.89 eV, where it is 117 and ε is −3.1 + 2.2i for the polarisation that absorbs most. The sphere's plasmon needs ε₁ near −3.5 and a small ε₂.", "From 800 to 2500 nm the transitions between bands give a mean ε₂ of 24. Within that range their ε₂ is 79 at 0.5 eV, 33 at 0.75 eV, 17 at 1 eV, 10 at 1.25 eV and 6.0 at 1.5 eV.", "From 4.16 eV to 4.41 eV, ε₁ is negative for one polarisation and positive for another, and that is the widest of several such stretches. But to count as hyperbolic it has to be larger in size than ε₂ in both, and no such range is 0.05 eV wide. Within that stretch it comes nearest at 4.30 eV, where ε is 0.26 + 1.7i across c and −0.22 + 1.5i along c.", "These values are from the mean of the spectra on several k-meshes, whose plasma energies are 3.8, 3.8 and 3.9 eV."]}], "notes_on_the_results": {"notes": ["The free electrons' plasma energy is 4.03 eV (4.1 across c and 4.0 along c). With the transitions between bands, the lowest plasmon lies at 4.19 eV, where the mean ε₁ rises through zero and ε₂, with the free electrons' part, is 1.4. By axis, the lowest plasmons are: 4.12 eV across c and 4.33 eV along c.", "Up to 8 eV, the mean ε₂ of the transitions between bands has a local peak of 4.0 at 5.5 eV. It is already over 1 at 0.3 eV, the lowest energy that is looked at, so no onset is given. It is over 1 at the plasmon, so no clear window, in which it would stay under 1, opens there.", "At 633 nm, depending on the polarisation, it reflects 79% across c and 74% along c, a contrast of 4 points by the unrounded values.", "Between 0.5 and 5 eV, a small sphere of it in water absorbs with its most prominent peak at 2.84 eV, where its cross-section for each volume is 115 μm² per μm³ and ε is −3.2 + 2.2i for the polarisation that absorbs most. The sphere's plasmon needs ε₁ near −3.5 and a small ε₂.", "From 5.24 eV to 5.47 eV, ε₁ is negative for one polarisation and positive for another, and that is the widest of several such stretches. But to count as hyperbolic it has to be larger in size than ε₂ in both, and no such range is 0.05 eV wide. Within that stretch it comes nearest at 5.42 eV, where ε is −0.47 + 3.7i across c and 0.51 + 4.0i along c."]}, "run_times": {"this_property": ["Our DFT code, r²SCAN single point with independent-particle optics (6 atoms, 256 k-points, 128-point k-mesh for the optics, 120 bands, k·p interpolation between the k-points): 63 s on 4 vCPUs (AMD EPYC)."]}}